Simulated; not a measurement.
{"material": "amorphous Zr₆₅W₁₄Cu₁₂Si₉", "nominal_atomic_percent": {"Cu": 12.0, "Si": 9.0, "W": 14.0, "Zr": 65.0}, "how_its_cells_were_made": "The learned potential PET-MAD-S 1.6 cooled 6 melts of about 100 atoms (starting temperature 2500 to 2900 K) at 28 to 31 K/ps, with its pressure corrected to DFT's, to 45% of their starting temperature, and then to 300 K in a few ps. VASP, in r²SCAN at one k-point, without spin, then relaxed each glass's atoms and volume at 0 K. So fast a quench leaves more disorder than a real glass has, and the composition may really crystallise or unmix.", "cell": "Number 2 of 6. One cell's values scatter about the glass's.", "atoms_in_the_cell": {"Cu": 12, "Si": 9, "W": 14, "Zr": 65}, "structure": {"method": "A learned potential's quench, relaxed in r²SCAN by VASP.", "cubic_cell_side_angstrom": 12.592, "positions_angstrom": {"Cu": [[6.46, 1.45, 3.67], [9.73, 12.17, 1.09], [6.79, 11.68, 3.37], [6.81, 4.56, 9.53], [6.46, 2.7, 7.91], [8.09, 8.44, 6.33], [3.56, 0.07, 11.53], [5.1, 10.2, 2.29], [5.88, 7.77, 10.98], [5.85, 5.08, 7.23], [10.47, 3.12, 5.08], [0.96, 2.3, 7.62]], "Si": [[5.62, 10.3, 5.22], [11.78, 5.91, 1.92], [3.59, 4.64, 11.76], [1.92, 3.54, 2.25], [12.29, 5.32, 9.95], [9.67, 8.27, 10.13], [9.72, 2.06, 0.93], [5.56, 6.6, 3.82], [2.44, 7.5, 1.6]], "W": [[9.15, 2.54, 9.29], [2.67, 7.73, 7.07], [1.83, 3.71, 9.96], [3.43, 7.25, 11.85], [6.55, 10.27, 7.68], [1.35, 5.78, 3.31], [6.0, 5.4, 12.06], [11.96, 0.88, 0.54], [1.03, 11.95, 12.09], [7.44, 0.96, 1.3], [0.82, 7.3, 5.31], [6.96, 5.65, 1.88], [2.48, 1.23, 9.48], [9.44, 10.34, 3.04]], "Zr": [[5.96, 3.96, 4.77], [4.8, 2.69, 10.29], [10.41, 0.66, 7.75], [8.27, 1.95, 5.95], [4.69, 12.22, 8.95], [9.39, 5.27, 10.12], [0.06, 8.34, 2.77], [11.8, 10.35, 10.11], [8.14, 6.13, 4.71], [0.3, 9.07, 7.51], [12.2, 1.19, 5.1], [3.44, 10.43, 6.81], [5.5, 7.68, 6.37], [1.24, 10.38, 4.84], [10.87, 6.89, 7.93], [2.1, 2.29, 12.4], [4.7, 10.11, 11.82], [6.4, 0.31, 11.51], [5.29, 7.85, 1.2], [1.18, 5.42, 0.1], [9.48, 4.91, 0.83], [7.45, 7.41, 8.75], [11.29, 3.27, 11.5], [7.46, 10.64, 0.87], [1.55, 7.35, 9.86], [3.69, 11.74, 3.94], [7.56, 0.3, 8.6], [2.2, 10.55, 9.96], [0.49, 12.06, 7.77], [10.45, 8.48, 5.11], [3.73, 3.06, 7.29], [3.47, 8.39, 4.02], [11.32, 3.66, 7.88], [12.53, 1.13, 10.14], [2.46, 10.36, 1.51], [5.52, 2.98, 1.09], [4.62, 0.1, 1.42], [11.85, 3.16, 2.41], [8.1, 7.53, 12.27], [1.48, 0.81, 2.54], [9.63, 0.29, 11.13], [2.56, 0.62, 6.14], [7.14, 8.8, 3.55], [8.19, 11.26, 5.64], [9.59, 7.57, 2.24], [3.86, 2.3, 3.82], [3.96, 5.29, 2.04], [7.63, 10.19, 10.39], [9.52, 0.58, 3.48], [1.23, 5.35, 7.58], [4.17, 5.75, 9.21], [0.87, 8.87, 12.32], [3.49, 5.58, 5.42], [8.5, 4.69, 7.28], [12.02, 11.25, 2.33], [11.12, 11.18, 5.53], [4.55, 8.84, 9.05], [10.33, 9.83, 12.57], [7.81, 3.03, 11.71], [8.4, 3.38, 3.05], [9.59, 10.03, 8.03], [1.18, 3.55, 5.01], [11.26, 5.59, 4.63], [11.23, 6.99, 11.93], [5.56, 0.43, 6.09]]}}, "density": {"method": "The volume that VASP's r²SCAN gave after the learned potential's quench.", "known_error": "Against 31 measured amorphous metals it was 3% high on average, and its root-mean-square error in a change was 9%.", "g_per_cm3": 7.92}, "resistivity": {"method": "Calculated by the Kubo–Greenwood formula, in r²SCAN without spin, by our plane-wave PAW DFT code, at 500 eV on a shifted 3×3×3 mesh. The formula's delta function is broadened to a half-width of 0.1 eV at 1/e of its height. The conductivity is averaged over the axes. The structure is VASP's relaxed one, with no thermal motion, so the temperature enters only by the Fermi function. Spin–orbit coupling, localisation beyond the cell, and a real sample's impurities, voids and surfaces are left out.", "known_error": "It narrowly missed our bar on 93 measured amorphous metals with under 40% of Mn, Fe and Co. It was about 10% low on average, and the root-mean-square error of the logarithm was 26% (32% among films), against 53% for one constant. By a split made afterwards, the 71 that are based on transition metals give 21% against 28%, with 83% of clearly different pairs in the right order, where our bar is 85%. All ten that measure over 300 µΩ cm came out at 0.4 to 0.7 of that. Only one of the 93 held nitrogen, and none was a boride or phosphide of an early transition metal.", "cautions": ["Some of these results are doubtful; see the notes after them."], "at_300_k_microohm_cm": 170.0, "at_other_broadenings_microohm_cm": {"0.05 eV": 179.0, "0.2 eV": 162.0, "0.4 eV": 155.0}, "notes_on_the_results": {"cautions": ["In this cell, the program found no broadening at which the conductivity is level at 300 K.", "Among the checked alloys that were calculated at 100 to 200 µΩ cm, one constant did as well as this method (22%), so a small difference from another such alloy may not be real."]}}, "density_of_states": {"method": "Our sums over the same levels, in r²SCAN without spin, by our plane-wave PAW DFT code, each broadened by exp(−x²/s²) with s = 0.15 eV, and counting both spins.", "known_error": "It wasn't checked against measurements. A measured Sommerfeld coefficient is larger than the bare one, by the electrons' coupling to vibrations and spins.", "at_the_fermi_level_per_ev_and_atom": 0.88}, "run_times": ["r²SCAN ground state and Kubo–Greenwood sums in our DFT code (100 atoms): 377 s on 16 vCPUs (AMD EPYC)."]}